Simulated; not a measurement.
{"formula": "C10H20MgO12", "space_group": "P-1", "property": "Bader charges", "method": {"name": "r²SCAN+rVV10, with Bader's analysis of the density", "program": "our DFT code", "known_error": "In our tests on over 100 crystals, our DFT code's and VASP's mean charges of an element differed by 0.01 e in the median, and by about 0.3 e at most, in perchlorates, where our DFT code's match a calculation with all the electrons."}, "notes": ["Sites are numbered by element in the order of the structure's list, and are given only where an element's atoms differ by 0.05 e or more.", "A Bader charge is not an oxidation state: in a salt it's usually smaller, and in an alloy it also counts how the atoms share the space.", "Our own script averages the atoms' charges, and gives any maximum of the density on a bond between two like atoms of a non-metal or metalloid to those atoms.", "The remaining notes are on the crystal's structure and ground state.", "In a crystal of molecules, the gap in r²SCAN+rVV10 was typically 35 to 45% narrower than by G₀W₀ in our tests."], "structure": {"cell": {"a": 5.301, "b": 6.391, "c": 11.321, "alpha": 101.9, "beta": 93.22, "gamma": 107.42}, "sites": [["Mg", "1a", 0, 0, 0], ["H", "2i", 0.0195, 0.1344, 0.7991], ["H", "2i", 0.1236, 0.7191, 0.7137], ["H", "2i", 0.1795, 0.1878, 0.4245], ["H", "2i", 0.2188, 0.6983, 0.0427], ["H", "2i", 0.3194, 0.2544, 0.8608], ["H", "2i", 0.2921, 0.0717, 0.5935], ["H", "2i", 0.3551, 0.777, 0.9331], ["H", "2i", 0.34, 0.1439, 0.2], ["H", "2i", 0.3388, 0.3675, 0.1595], ["H", "2i", 0.4383, 0.7371, 0.4543], ["C", "2i", 0.0694, 0.6238, 0.6198], ["C", "2i", 0.1014, 0.3238, 0.4587], ["C", "2i", 0.1716, 0.4486, 0.5789], ["C", "2i", 0.3663, 0.7736, 0.2735], ["C", "2i", 0.4488, 0.2358, 0.6225], ["O", "2i", 0.1576, 0.133, 0.8616], ["O", "2i", 0.1929, 0.7611, 0.9722], ["O", "2i", 0.2633, 0.9286, 0.2941], ["O", "2i", 0.3285, 0.2075, 0.1292], ["O", "2i", 0.3398, 0.4114, 0.6622], ["O", "2i", 0.3305, 0.6321, 0.1729]], "relaxed_in": "r²SCAN+rVV10", "starting_structure": "a measured one from the Crystallography Open Database"}, "values": {"mean_charges_e": {"Mg": 1.78, "H": 0.42, "C": 0.52, "O": -1.28}, "charges_of_unlike_sites_e": {"H1": 0.64, "H2": 0.08, "H3": 0.11, "H4": 0.64, "H5": 0.63, "H6": 0.07, "H7": 0.63, "H8": 0.63, "H9": 0.66, "H10": 0.08, "C1": -0.03, "C2": -0.05, "C3": 0.48, "C4": 1.74, "C5": 0.46, "O1": -1.31, "O2": -1.31, "O3": -1.29, "O4": -1.3, "O5": -1.17, "O6": -1.28}, "mean_basin_volumes_Å3": {"Mg": 4.6, "H": 3.4, "C": 8.4, "O": 16.5}}, "ground_state": {"method": "r²SCAN+rVV10", "program": "our DFT code", "energy_above_hull_meV_per_atom": 123, "magnetic_order": "none"}, "notes_on_the_results": {"notes": ["The remaining notes are on the crystal's structure and ground state.", "Its volume ends 7% smaller than in the measured structure from which it began. The calculation leaves out thermal and zero-point expansion."]}, "run_times": {"this_property": ["Our DFT code, r²SCAN+rVV10 single point with Bader charges (43 atoms, 126 k-points): 26 s on 16 vCPUs (AMD EPYC)."]}}